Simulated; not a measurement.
{"formula": "Rb2VF6", "space_group": "Immm", "property": "relaxed structure and formation energy", "method": {"name": "r²SCAN+U (U = 1 eV on V)", "program": "dft", "known_error": "On oxides and halides with a U in our tests, it missed measured formation enthalpies by 0.03 eV per atom and volumes by 1% on average. Its competing phases and elements may have used any of our builds. Put on one zero, their energies agreed within 0.13 meV per atom in nine of ten, but about one magnetic run in fifty ended in another state."}, "notes": ["A learned potential took the relaxation's first steps, and DFT finished it. No distortion of lower symmetry was looked for, except any that an order of spins or orbitals brings, so the crystal may be unstable against one.", "The hull is built from a list of measured and predicted phases of these elements, in the same method. Most of those were relaxed by a learned potential and then loosely by DFT, which in a few left the potential's cell as it was.", "The energies of the metals with a U, and of O₂, F₂ and Cl₂, each have a shift that is fitted to measured formation enthalpies.", "In our tests on fluorides of Cr and Co, the method favoured the metal's higher valence by about 0.2 eV per metal atom, which bears on the energy above the hull.", "A label such as F1 counts that element's sites, in the structure's order.", "The formation energy is relative to bcc Rb, V's fitted energy and F₂'s fitted energy.", "In our tests on five chlorides and bromides, the gap in r²SCAN with a U was up to 1.5 eV too narrow. We have tested no fluoride, whose gap may be several eV too narrow.", "r²SCAN+U can choose the wrong magnetic order, or give one to a crystal that really has none.", "A U can give moments to a compound with one d electron that really has none, as it does the metal SrVO₃, and VO₂, whose ions really pair.", "With a U, an order of the d orbitals can distort a crystal far more than it really does."], "caution": "Some of these results are doubtful; see the notes after them.", "values": {"formation_energy_eV_per_atom": -3.163, "energy_above_hull_meV_per_atom": 12, "band_gap_eV": 1.43, "gap_is_direct": true, "least_direct_gap_eV": 1.43, "density_g_per_cm3": 3.6, "volume_Å3_per_atom": 17.22, "magnetic_order": "ferromagnetic", "kind_of_order_is_decided_in_this_method": false, "net_moment_μB_per_formula_unit": 1.0, "dimensions_of_bonding": 3, "is_polar": false, "nearest_neighbours_Å": {"V–F": 1.84, "Rb–F": 2.99}, "neighbours": {"Rb": "12 F at 2.99 to 3.05 Å [RbF₁₂ cuboctahedron]", "V": "6 F (4 at 1.84 and 2 at 1.87 Å) [VF₆ octahedron]", "F1": "1 V at 1.87 Å and 4 Rb (2 at 2.99 and 2 at 3.02 Å)", "F2": "1 V at 1.84 Å and 4 Rb (2 at 3.03 and 2 at 3.05 Å)"}, "shortest_distances_of_other_pairs_Å": {"Rb–V": 3.68}, "lowest_mixture_of_other_formulas": [{"formula": "Rb3VF7", "space_group": "P4/mbm", "share_of_atoms": 0.611, "formation_energy_eV_per_atom": -3.119, "structure_is_by_analogy": true}, {"formula": "RbVF5", "space_group": "Pmc2_1", "share_of_atoms": 0.389, "formation_energy_eV_per_atom": -3.145, "structure_is_by_analogy": true}], "energy_above_that_mixture_meV_per_atom": -34}, "structure": {"cell": {"a": 5.942, "b": 6.001, "c": 8.694}, "sites": [["Rb", "4i", 0, 0, 0.2503], ["V", "2b", 0, 0.5, 0.5], ["F", "4j", 0.5, 0, 0.2148], ["F", "8n", 0.2845, 0.2196, 0]], "relaxed_in": "r²SCAN+U (U = 1 eV on V)", "before_relaxation": {"source": "a calculated one from the Materials Project", "space_group": "Fm-3m", "cell": {"a": 8.478}, "sites": [["Rb", "8c", 0.25, 0.25, 0.25], ["V", "4a", 0, 0, 0], ["F", "24e", 0.2185, 0, 0]]}}, "notes_on_the_results": {"notes": ["The lowest orders that were compared lie within 1 meV per magnetic atom of each other, so in this method the crystal would order only below about 10 K, if at all, unless other pairs of spins couple more strongly.", "The crystal's structure is within 0.1 Å of space group I4/mmm.", "The crystal's relaxation began in space group Fm-3m with 9 atoms in the primitive cell, and didn't keep that symmetry.", "The crystal lies 12 meV per atom above another structure of this formula, one built by analogy with a form of Rb₂NbF₆, in space group C2/m. That structure has a formation energy of −3.175 eV per atom and 15.8 Å³ per atom, and is listed with 9 atoms in its primitive cell. On its own mesh of k-points, that structure's gap is 1.4 eV in r²SCAN+U (a full calculation may find another magnetic order, and a gap that differs by about 1 eV).", "The magnetic order is undecided, since the lowest states are too close to rank with confidence.", "The gap depends on the order: in r²SCAN+U and on the same k-points, another state, with opposed spins and no net moment, has a gap that is 0.09 eV wider.", "Occupations of the d shells' natural orbitals, out of 1 for each spin, with U = 1 eV on V: V, majority 0.99, 0.31, 0.29, 0.19, 0.18 and minority 0.27 × 2, 0.17, 0.16, 0.13.", "The electrons with a U may settle in several states, and this is the lowest that a search found in this cell. The orbitals with a U have less symmetry than the starting structure, and the atoms were free to follow.", "The band gap is direct, at the zone-boundary point k = (0, 0, 1). Both edges of the gap belong to the majority spin. Here k is in the reciprocal axes of the conventional cell."]}, "run_times": {"relaxation_and_ground_state": ["r²SCAN+U single point (9 atoms, 4×4×4 k-mesh, spin-polarised): 11 s on 4 vCPUs (Intel Xeon).", "r²SCAN+U search for the lowest filling of the orbitals, 3 runs (9 atoms, 16 k-points, spin-polarised, light settings): 5 to 71 s each on 4 vCPUs, summing to 2.2 min.", "r²SCAN+U single point, 14 runs: from 5 s (9 atoms, 45 k-points, spin-polarised, light settings) to 22 s (18 atoms, 32 k-points, spin-polarised, light settings) on 4 vCPUs, summing to 3.0 min.", "r²SCAN+U relaxation, 3 runs (9 atoms, spin-polarised): from 14 s (4×4×4 k-mesh, 6 steps) to 37 s (4×4×4 k-mesh, 12 steps) on 4 vCPUs, summing to 75 s.", "r²SCAN+U relaxation, 3 runs (spin-polarised, 2 steps): from 8 s (9 atoms, 245 k-points) to 14 s (18 atoms, 180 k-points) on 16 vCPUs (AMD EPYC), summing to 30 s.", "r²SCAN+U single point with band energies, 3 runs (9 atoms, 360 k-points, spin-polarised): from 7 s (bands at 8 k-points) to 20 s (bands at 92 k-points) on 16 vCPUs, summing to 36 s.", "Together these used 44 vCPU-minutes."]}}